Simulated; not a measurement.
{"formula": "Na5NiO2S", "space_group": "P4/mmm", "property": "Bader charges", "method": {"name": "r²SCAN, with Bader's analysis of the density", "program": "our DFT code", "known_error": "In our tests on over 100 crystals, our DFT code's and VASP's mean charges of an element differed by 0.01 e in the median, and by about 0.3 e at most, in perchlorates, where our DFT code's match a calculation with all the electrons."}, "notes": ["A Bader charge is not an oxidation state: in a salt it's usually smaller, and in an alloy it also counts how the atoms share the space.", "Our own script averages the atoms' charges, and gives any maximum of the density on a bond between two like atoms of a non-metal or metalloid to those atoms.", "The remaining notes are on the crystal's structure and ground state.", "r²SCAN can choose the wrong magnetic order, or give one to a crystal that really has none."], "caution": "The crystal's structure or ground state is in some doubt; see the notes after the results.", "values": {"mean_charges_e": {"Na": 0.84, "Ni": 0.26, "O": -1.4, "S": -1.66}, "mean_basin_volumes_Å3": {"Na": 9.8, "Ni": 33.9, "O": 18.3, "S": 44.7}}, "structure": {"cell": {"a": 4.539, "c": 8.017}, "sites": [["Na", "1a", 0, 0, 0], ["Na", "4i", 0, 0.5, 0.2447], ["Ni", "1b", 0, 0, 0.5], ["O", "2g", 0, 0, 0.2808], ["S", "1c", 0.5, 0.5, 0]], "relaxed_in": "r²SCAN", "starting_structure": "a measured one from the Crystallography Open Database"}, "ground_state": {"method": "r²SCAN", "program": "our DFT code", "energy_above_hull_meV_per_atom": 19, "magnetic_order": "antiferromagnetic"}, "notes_on_the_results": {"notes": ["The remaining notes are on the crystal's structure and ground state.", "In its magnetic order, a distortion shifts atoms by up to 0.03 Å, which is averaged out in the structure that is given.", "Without a U, the gap in r²SCAN of a compound with moments on an open d shell can be several times too narrow."]}, "run_times": {"this_property": ["Our DFT code, r²SCAN single point with Bader charges (18 atoms, 112 k-points, spin-polarised): 18 s on 16 vCPUs (AMD EPYC)."]}}